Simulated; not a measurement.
{"formula": "PdSeO3", "space_group": "P2_1/m", "property": "quasiparticle band gap", "method": {"name": "G₀W₀ from r²SCAN, without phonons or spin–orbit coupling, but for the values that name the coupling", "program": "dft", "known_error": "In our tests on nine compounds of Fe, Co, Ni, Ru or Pt without moments, whose gaps are under 3 eV, G₀W₀ from r²SCAN missed the measured gap by 0.25 eV on average, and was usually too wide."}, "notes": ["For the gap with spin–orbit coupling, each band edge is moved as the coupling moves it in r²SCAN.", "Excitons absorb light below this gap: by some tens of meV in a covalent semiconductor, by up to several tenths of an eV in an oxide, and by 1 to 4 eV where molecular ions or separate groups, such as NO₂⁻ or VO₄³⁻, hold them.", "The DFT code gives the quasiparticle levels, and our own scripts extrapolate them in plane waves and k-points and interpolate them onto a denser mesh of k-points.", "Coordinates of k are in the reciprocal axes of the conventional cell."], "caution": "Some of these results are doubtful; see the notes after them.", "values": {"band_gap_eV": 2.87, "gap_type": "indirect", "valence_top_at": "zone-boundary point k = (0.5, 0, 0)", "conduction_bottom_at": "Γ", "least_direct_gap_eV": 3.14, "least_direct_gap_at": "Γ", "numerical_error_eV": 0.06, "quasiparticle_weight_at_valence_top": 0.72, "quasiparticle_weight_at_conduction_bottom": 0.74, "gap_between_the_same_states_in_r²SCAN_eV": 1.4, "gap_between_the_same_states_with_bare_exchange_eV": 10.8, "band_gap_with_spin_orbit_eV": 2.81, "least_direct_gap_with_spin_orbit_eV": 3.09}, "measured": ["Measured on PdSeO3 (P21/m): optical gap 2.71 eV (nanostructure, 2 layers, UV-vis absorption)."], "structure": {"cell": {"a": 3.87, "b": 6.385, "c": 6.112, "beta": 96.4}, "sites": [["Pd", "2a", 0, 0, 0], ["Se", "2e", 0.4376, 0.25, 0.6696], ["O", "2e", 0.2926, 0.25, 0.9411], ["O", "4f", 0.2966, 0.5395, 0.2901]], "relaxed_in": "r²SCAN+rVV10", "starting_structure": "a measured one from the Crystallography Open Database"}, "ground_state": {"method": "r²SCAN+rVV10", "program": "dft", "energy_above_hull_meV_per_atom": 5, "band_gap_eV": 1.38, "magnetic_order": "none"}, "notes_on_the_results": {"notes": ["G₀W₀ starts from r²SCAN without rVV10, whose gap on this structure is 1.39 eV.", "On 96 k-points, with the screening and the empty bands cut off at 100 eV, G₀W₀'s gap is an unconverged 2.74 eV. Extrapolating the mesh, from 32 and 96 points, changes that by 0.00 eV. Extrapolating the basis, by runs with harder PAW files and cutoffs of up to 260 eV on a coarser mesh, and by a remainder that is fitted to higher cutoffs in small cells, changes it by +0.13 eV. The numerical error is about ±0.06 eV, mostly from the basis.", "G₀W₀ more than doubles r²SCAN's gap, so it depends more than usual on that start. In our tests on 14 such crystals, a start from HSE06 gave 0.1 to 1.3 eV more, with a median of 0.45."]}, "run_times": {"this_property": ["G₀W₀@r²SCAN quasiparticle energies with their ground state, 5 runs (10 atoms): from 10 s (4 k-points, 393 bands, 100 eV screening cutoff) to 45 s (4 k-points, 1,481 bands, 260 eV screening cutoff) on 4 vCPUs (AMD EPYC), summing to 2.1 min.", "G₀W₀@r²SCAN quasiparticle energies with their ground state (10 atoms, 96 k-points, 393 bands, 100 eV screening cutoff): 30 s on 16 vCPUs (AMD EPYC).", "r²SCAN+rVV10 single point with band energies (10 atoms, 60 k-points, bands at 36 k-points): 5 s on 16 vCPUs (AMD EPYC).", "r²SCAN single point, 2 runs (10 atoms): 4 s (60 k-points) and 9 s (240 k-points) on 4 vCPUs (Intel Xeon 6975P-C).", "r²SCAN single point with band energies, 3 runs (10 atoms, 60 k-points): from 6 s (bands at 29 k-points) to 31 s (bands at 144 k-points) on 4 vCPUs (Intel Xeon), summing to 49 s.", "r²SCAN+SOC single point with band energies (10 atoms, 60 k-points, with a search for the band edges over many further k-points): 17 s on 4 vCPUs (AMD EPYC 9R45).", "Together these used 23 vCPU-minutes."]}}